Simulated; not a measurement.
{"formula": "RbLiNpS3", "space_group": "Cmcm", "property": "effective masses", "method": {"name": "r²SCAN+rVV10 without spin–orbit coupling or phonons, as the bare bands' conductivity masses, averaged over each edge's carriers at 300 K", "program": "The DFT code and BoltzTraP2 26.3.1"}, "notes": ["A carrier's mass is the harmonic mean over directions.", "The distance to the next band is the least at one k-point, among the states within 0.1 eV of the edge.", "The moments are held in their order, which a real crystal may have lost at 300 K. Another order, even of nearly the same energy, can halve or double a heavy mass.", "Values are capped at 50 mₑ. A heavier mass is only rough, and the interpolation's noise can make it far too light.", "In reality an actinide's 5f bands are much changed by spin–orbit coupling and by correlation, which are left out, so the figures for any edge that is made of them are only a rough guide.", "The remaining notes are on the crystal's structure and ground state.", "A partly filled 5f shell has several states in r²SCAN, and a calculation can end in one that is up to 0.1 eV per atom above the lowest, with another gap and another ranking of the magnetic orders.", "The ground state's moments on neptunium are the spins alone, without the orbital moments that spin–orbit coupling brings. The real moments on neptunium, and their order, may be quite different, or they may vanish.", "r²SCAN puts the filled 5f levels of neptunium too high and the empty ones too low, so the real gap may be much wider than r²SCAN's.", "r²SCAN+rVV10 can choose the wrong magnetic order, or give one to a crystal that really has none."], "caution": "Some of these results are doubtful; see the notes after them.", "values": {"electron_mass_mₑ": 10, "electron_masses_by_direction_mₑ": {"along a": 5.0, "along c": 14, "along b": "over 50"}, "electron_density_of_states_mass_mₑ": 10, "effective_density_of_conduction_states_at_300_K_per_cm3": 8.1e+20, "distance_to_the_next_conduction_band_of_its_spin_eV": 0.0, "hole_mass_mₑ": 4.8, "hole_masses_by_direction_mₑ": {"along a": 2.0, "along c": 7.8, "along b": "over 50"}, "hole_density_of_states_mass_mₑ": 6.1, "effective_density_of_valence_states_at_300_K_per_cm3": 3.8e+20, "distance_to_the_next_valence_band_of_its_spin_eV": 0.03}, "structure": {"cell": {"a": 4.079, "b": 14.027, "c": 10.49}, "sites": [["Rb", "4c", 0, 0.2611, 0.25], ["Li", "4c", 0, 0.5401, 0.25], ["Np", "4a", 0, 0, 0], ["S", "4c", 0, 0.95, 0.25], ["S", "8f", 0, 0.3788, 0.5507]], "relaxed_in": "r²SCAN+rVV10", "starting_structure": "a calculated one from the Open Quantum Materials Database"}, "ground_state": {"method": "r²SCAN+rVV10", "program": "dft", "energy_above_hull_meV_per_atom": 0, "magnetic_order": "antiferromagnetic"}, "notes_on_the_results": {"notes": ["Electrons: 4.99 mₑ along a, 14.3 along c and 60 along b, with a harmonic mean of 10.4. Their density-of-states mass, with all bands and valleys, is 10.1 mₑ. At the edge's own wavevector, the next band of its spin lies 0.11 eV higher. Among the states within 0.1 eV of the edge, that vertical distance falls to zero.", "Holes: 2.03 mₑ along a, 7.84 along c and 110 along b, with a harmonic mean of 4.77. Their density-of-states mass, with all bands and valleys, is 6.09 mₑ. At the edge's own wavevector, the next band of its spin lies 0.13 eV lower. Among the states within 0.1 eV of the edge, that vertical distance falls to about 0.03 eV.", "The gap of these bands, 1.26 eV, is well under HSE06's, 2.71, so their edges may be other states than the real ones, or have other shapes.", "The magnetic cell is twice as large as the crystal's primitive cell. That folds the bands, so the next band can be the same one, brought from another wavevector."], "on_the_method": {"known_error": "We have no test on magnets or on bands as narrow as its electrons' and holes', whose masses depend strongly on the functional, and whose real carriers often hop as small polarons."}}, "run_times": {"this_property": ["r²SCAN+rVV10 single point with band energies, 6 runs (24 atoms, 96 k-points, spin-polarised): from 4.6 min (bands at 1 k-point) to 13 min (bands at 320 k-points) on 16 vCPUs (AMD EPYC), summing to 49 min.", "BoltzTraP2, band interpolation and Boltzmann transport (24 atoms, 26 bands, 304 irreducible k-points): 6 s on 4 vCPUs (AMD EPYC).", "Together these used 13 vCPU-hours."]}}